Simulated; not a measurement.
{"formula": "FeCuAl2", "space_group": "P4/mmm", "property": "altermagnetism and spin splitting", "method": {"name": "r²SCAN", "program": "dft", "known_error": "Its classing of a given order agreed with a second analysis for all 137 antiferromagnets in our tests, so it is as sure as the calculated order and structure."}, "notes": ["In the calculated order, spins are opposed in all of the Fe–Fe pairs at 2.94 Å and in none at 4.15 Å. The real crystal's pattern can be another.", "The remaining notes are on the crystal's structure and ground state.", "r²SCAN can give a metal moments that are too large, or that the real one lacks, and can choose the wrong order."], "values": {"is_altermagnet": false, "largest_spin_moment_within_a_sphere_μB": 1.3}, "structure": {"cell": {"a": 2.937, "c": 5.739}, "sites": [["Fe", "1a", 0, 0, 0], ["Cu", "1b", 0, 0, 0.5], ["Al", "2h", 0.5, 0.5, 0.2339]], "relaxed_in": "r²SCAN", "starting_structure": "a calculated one from the Alexandria database"}, "ground_state": {"method": "r²SCAN", "program": "dft", "energy_above_hull_meV_per_atom": 0, "magnetic_order": "antiferromagnetic"}, "notes_on_the_results": {"notes": ["It isn't an altermagnet, since a translation takes one spin's atoms to the other's, which makes the two spins' bands the same at every k-point. None of the orders that were searched is one."]}}